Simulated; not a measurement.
{"material": "amorphous Si₅₁H₄₉ at 1.983 g/cm³", "family": "covalent amorphous films", "design": {"base": "Si", "second": "H", "second_percent": 49, "third": null, "third_percent": 0, "fourth": null, "fourth_percent": 0, "packing": 98}, "nominal_atomic_percent": {"H": 49.0, "Si": 51.0}, "method": "One cell of this glass, which learned potentials quenched from the melt and DFT then relaxed. One cell's values scatter about the glass's. Springs hindered gas molecules from forming while it was hot, and where there is Si they also hinder any O from bonding to C or H. The density is an input. So fast a quench leaves far more dangling bonds than a real film has, and the composition may really crystallise or unmix. VASP then calculated the cells in r²SCAN+rVV10 at one k-point, without spin. A learned potential proposes how the ions follow a strain or a field, and directions in which it slides are pinned. That can leave one cell's modulus a fifth too high. The moduli are Voigt's averages, an upper bound. Neighbours are counted within 0.4 Å of the sum of their covalent radii but not across four-membered rings, and their means are over the atoms other than hydrogen. The mean bond length averages each kind of bond's median, and leaves out bonds to hydrogen. The formation energy is from the elements' crystals and molecules, with no correction. The electrons' responses are plain r²SCAN's. The spectrum is of independent electrons on a finer mesh, with the empty bands raised by HSE06's shift. The index is at 633 nm, from ε∞ in a finite field, with that spectrum's dispersion.", "check_against_measurements": {"summary": "Against measurements on deposited films, at their measured densities, this method's mean error, and its root-mean-square error in a change, were: Young's modulus 15% high and 31% (9 cases, and 4 with no value); index 31% high and 76% (10 cases, and 7 with no value); dielectric constant κ 4% low and 23% (13 cases, and 1 with no value). Over amorphous materials of all sorts, they were 1% high and 2% for 50 bond lengths, and 1% high and 13% for 53 coordination numbers. The index did no better than predicting no change. No formation energy or thermal conductivity was compared.", "properties": {"Young's modulus": {"bar": "missed, with an error in a change of 31%, against a bar of 22% and 143% for predicting no change", "least_change_taken_as_resolved": "37%"}, "dielectric constant κ": {"bar": "missed, with an error in a change of 23%, against a bar of 15% and 40% for predicting no change", "least_change_taken_as_resolved": "27%"}, "mean bond length": {"bar": "missed, with an error in a change of 2.7% among films, against a bar of 2% and 22% for predicting no change", "least_change_taken_as_resolved": "4%"}, "mean coordination number": {"bar": "missed, with an error in a change of 13% (15% among films), against a bar of 10% and 69% for predicting no change", "least_change_taken_as_resolved": "17%"}}, "failed": {"refractive index": "an error in a change of 76%, against a bar of 3.5% and 18% for predicting no change"}}, "atoms_in_the_cell": {"H": 74, "Si": 77}, "density_g_per_cm3": 1.983, "youngs_modulus_gpa": 56.417, "mean_coordination": 3.987, "mean_bond_length_angstrom": 2.315, "formation_energy_ev_per_atom": 0.196, "pressure_gpa": 5.897, "bulk_modulus_gpa": 45.317, "shear_modulus_gpa": 21.825, "failures": [], "structure_from_the_learned_potential": {"cubic_cell_side_angstrom": 12.327, "positions_angstrom": {"H": [[9.014, 0.547, 9.131], [2.858, 11.298, 9.958], [4.381, 10.353, 4.567], [8.672, 0.788, 3.272], [1.296, 1.182, 6.082], [4.24, 5.739, 0.626], [3.61, 6.794, 4.611], [7.077, 1.631, 7.431], [12.114, 6.335, 9.978], [3.9, 3.712, 11.866], [5.958, 8.154, 6.926], [8.47, 3.79, 3.678], [10.234, 2.941, 5.882], [2.574, 6.761, 0.801], [7.059, 11.598, 6.673], [4.049, 8.124, 5.924], [4.141, 0.004, 2.304], [4.069, 6.282, 6.778], [1.365, 8.759, 5.557], [4.95, 10.195, 6.838], [0.062, 2.183, 0.356], [8.57, 3.829, 9.424], [7.28, 11.965, 4.012], [3.284, 12.022, 5.764], [10.064, 2.447, 10.686], [8.016, 12.067, 10.722], [6.835, 4.049, 8.048], [1.418, 6.774, 4.342], [1.482, 3.85, 6.863], [4.236, 9.023, 1.119], [5.371, 2.436, 8.821], [3.165, 2.756, 7.439], [0.144, 0.771, 10.495], [5.078, 7.492, 11.586], [9.412, 5.067, 7.544], [4.525, 11.448, 8.456], [7.386, 1.961, 9.978], [8.123, 2.574, 12.1], [1.463, 7.819, 11.333], [1.854, 1.155, 1.983], [3.736, 12.005, 12.262], [5.59, 0.492, 0.649], [5.935, 5.169, 6.158], [10.133, 1.948, 0.346], [1.325, 10.498, 0.252], [5.942, 8.354, 8.88], [5.577, 0.289, 6.041], [6.65, 0.062, 8.921], [2.171, 8.001, 3.051], [3.346, 3.023, 9.749], [6.035, 1.312, 3.017], [8.602, 3.293, 6.648], [7.44, 4.853, 11.74], [7.88, 1.516, 5.197], [11.38, 10.627, 2.351], [7.906, 7.088, 10.822], [10.239, 5.064, 5.338], [5.545, 10.48, 0.298], [2.853, 5.698, 2.606], [3.46, 0.907, 8.606], [5.913, 2.576, 0.685], [7.48, 5.816, 4.506], [5.301, 1.712, 11.099], [1.513, 0.392, 12.165], [5.238, 5.893, 3.428], [7.672, 1.252, 1.698], [11.796, 2.051, 2.12], [10.076, 2.48, 8.306], [10.907, 4.301, 9.394], [1.91, 0.13, 7.493], [9.719, 3.064, 1.881], [4.127, 4.234, 7.988], [5.11, 11.959, 10.704], [1.955, 6.661, 6.468]], "Si": [[11.395, 12.209, 2.289], [2.274, 3.579, 4.479], [6.63, 9.404, 9.684], [11.493, 5.597, 5.92], [5.625, 11.457, 9.427], [1.2, 0.342, 3.044], [2.909, 8.48, 8.789], [2.896, 0.825, 11.87], [9.959, 5.445, 11.839], [10.486, 6.673, 2.509], [3.095, 6.372, 9.821], [3.649, 3.198, 2.635], [1.943, 10.136, 5.653], [9.964, 11.728, 9.126], [6.673, 5.436, 8.583], [8.466, 9.299, 2.38], [11.515, 7.787, 6.769], [9.555, 8.057, 4.023], [11.383, 12.028, 10.926], [0.869, 5.407, 4.372], [7.667, 4.222, 2.499], [2.798, 1.645, 9.687], [9.907, 0.368, 3.951], [11.193, 8.873, 11.845], [6.333, 11.582, 0.905], [0.983, 5.613, 9.133], [0.553, 2.132, 9.777], [7.426, 8.32, 11.523], [3.755, 2.829, 6.092], [11.262, 12.204, 7.292], [8.545, 6.273, 7.515], [5.448, 9.518, 3.971], [9.123, 9.58, 0.119], [0.164, 4.162, 7.465], [6.686, 8.654, 5.734], [5.747, 3.832, 5.548], [10.913, 2.222, 4.798], [3.255, 6.988, 3.193], [6.95, 10.927, 3.017], [8.617, 6.0, 1.362], [8.676, 9.841, 8.661], [1.27, 7.345, 7.602], [11.471, 2.13, 7.944], [4.571, 1.126, 3.169], [1.822, 10.34, 9.487], [8.331, 11.698, 12.124], [0.505, 10.343, 11.343], [10.929, 3.115, 2.726], [7.015, 7.733, 1.375], [0.846, 1.796, 4.816], [7.457, 2.451, 6.263], [1.028, 11.27, 7.476], [2.213, 10.619, 3.363], [1.24, 7.042, 0.253], [11.992, 8.107, 1.517], [4.301, 0.71, 5.418], [9.877, 7.898, 8.426], [7.351, 2.525, 1.031], [10.245, 0.488, 0.387], [12.226, 5.172, 0.152], [0.794, 3.184, 11.874], [8.073, 6.905, 5.323], [2.971, 2.961, 0.418], [6.322, 4.773, 10.768], [9.962, 11.181, 5.643], [6.038, 2.552, 10.133], [3.782, 9.291, 6.783], [4.881, 8.182, 2.165], [4.426, 5.671, 8.073], [5.513, 4.439, 3.311], [10.686, 7.14, 10.45], [9.79, 3.824, 10.239], [11.139, 9.295, 5.044], [4.606, 6.082, 11.565], [12.053, 5.021, 2.446], [0.157, 9.641, 3.16], [7.971, 10.431, 6.547]]}}, "structure_relaxed_by_dft": {"cubic_cell_side_angstrom": 12.327, "positions_angstrom": {"H": [[9.0, 0.578, 9.079], [3.008, 11.027, 9.892], [4.395, 10.326, 4.76], [8.693, 0.666, 3.279], [1.307, 1.123, 6.063], [4.259, 5.699, 0.598], [3.451, 6.834, 4.617], [7.328, 1.71, 7.399], [12.073, 7.006, 10.048], [3.893, 3.723, 11.865], [6.067, 8.269, 6.976], [8.51, 3.99, 3.69], [10.277, 2.744, 5.976], [2.549, 6.724, 0.819], [7.106, 11.716, 6.6], [4.118, 7.924, 6.034], [4.153, 0.002, 2.462], [3.996, 5.928, 6.732], [1.249, 8.685, 5.61], [4.757, 10.009, 7.134], [0.128, 2.062, 0.464], [8.587, 3.778, 9.359], [7.239, 11.959, 4.107], [3.278, 12.001, 5.774], [10.154, 2.557, 10.703], [8.04, 12.023, 10.728], [6.963, 4.007, 8.032], [1.282, 6.717, 4.394], [1.441, 3.8, 6.58], [4.208, 9.052, 1.142], [5.605, 2.32, 8.825], [3.052, 2.96, 7.425], [12.25, 0.999, 10.324], [5.045, 7.472, 11.516], [9.484, 5.111, 7.526], [4.639, 11.597, 8.333], [7.524, 1.945, 10.184], [8.25, 2.662, 12.203], [1.561, 7.915, 11.351], [1.954, 1.035, 1.97], [3.723, 11.972, 12.115], [5.493, 0.585, 0.763], [6.0, 5.129, 6.146], [10.231, 1.988, 0.376], [1.288, 10.605, 0.282], [5.837, 8.387, 8.934], [5.553, 0.363, 6.183], [6.785, 0.097, 8.955], [1.996, 7.889, 2.972], [3.636, 3.028, 9.776], [6.069, 1.371, 3.144], [8.608, 3.473, 6.367], [7.49, 4.871, 11.719], [7.902, 1.544, 5.082], [11.315, 10.578, 2.285], [7.862, 7.197, 10.81], [10.082, 4.909, 5.236], [5.568, 10.557, 0.323], [2.824, 5.653, 2.604], [3.429, 0.991, 8.509], [5.981, 2.674, 0.657], [7.348, 5.917, 4.463], [5.355, 1.726, 11.15], [1.498, 0.417, 12.035], [5.15, 5.921, 3.564], [7.671, 1.342, 1.793], [11.782, 2.001, 2.219], [10.111, 2.45, 8.298], [10.883, 4.412, 9.247], [1.976, 0.057, 7.559], [9.64, 2.961, 1.989], [4.453, 4.054, 8.174], [5.123, 12.05, 10.653], [1.839, 6.327, 6.598]], "Si": [[11.425, 12.198, 2.273], [2.21, 3.568, 4.413], [6.57, 9.449, 9.683], [11.333, 5.47, 5.807], [5.669, 11.549, 9.385], [1.249, 0.246, 3.025], [2.679, 8.198, 8.809], [2.895, 0.817, 11.755], [9.983, 5.569, 11.719], [10.468, 6.701, 2.434], [3.097, 6.12, 9.757], [3.672, 3.186, 2.633], [1.935, 10.012, 5.684], [9.919, 11.729, 9.152], [6.73, 5.391, 8.559], [8.394, 9.328, 2.44], [11.428, 7.629, 6.73], [9.543, 8.037, 4.005], [11.435, 12.177, 10.844], [0.731, 5.353, 4.259], [7.661, 4.353, 2.518], [2.854, 1.774, 9.62], [9.95, 0.298, 3.955], [11.102, 9.065, 11.875], [6.295, 11.695, 0.954], [0.91, 5.195, 9.458], [0.722, 2.704, 9.657], [7.395, 8.417, 11.546], [3.675, 2.894, 6.091], [11.318, 12.157, 7.368], [8.549, 6.273, 7.495], [5.395, 9.535, 4.012], [9.047, 9.696, 0.214], [0.188, 4.11, 7.291], [6.728, 8.702, 5.725], [5.722, 3.804, 5.537], [10.935, 2.163, 4.799], [3.145, 6.979, 3.177], [6.889, 10.968, 3.072], [8.601, 6.068, 1.256], [8.607, 9.885, 8.618], [1.062, 6.912, 7.739], [11.526, 2.124, 7.962], [4.606, 1.153, 3.279], [1.822, 10.194, 9.518], [8.292, 11.816, 12.176], [0.489, 10.457, 11.356], [10.898, 3.109, 2.748], [6.957, 7.784, 1.38], [0.868, 1.719, 4.777], [7.518, 2.495, 6.155], [1.082, 11.199, 7.518], [2.264, 10.522, 3.386], [1.255, 7.072, 0.21], [11.975, 8.133, 1.443], [4.273, 0.744, 5.533], [9.806, 7.955, 8.382], [7.4, 2.608, 1.085], [10.278, 0.521, 0.352], [12.277, 5.185, 12.246], [0.813, 3.102, 11.993], [8.056, 6.907, 5.312], [3.025, 2.902, 0.418], [6.363, 4.767, 10.753], [10.053, 11.141, 5.675], [6.153, 2.511, 10.187], [3.665, 9.049, 6.874], [4.809, 8.188, 2.201], [4.5, 5.526, 8.062], [5.494, 4.492, 3.324], [10.676, 7.374, 10.427], [9.817, 3.892, 10.159], [11.174, 9.217, 5.039], [4.603, 6.042, 11.524], [11.992, 5.022, 2.265], [0.15, 9.662, 3.11], [7.982, 10.518, 6.495]]}}, "run_times": ["melt and quenches on learned NEPs in LAMMPS, and an anneal on PET-MAD-S 1.6, 6 runs (151 atoms): 6,267 to 8,680 s each on 4 vCPUs (AMD EPYC, Intel Xeon).", "r²SCAN+rVV10 relaxation in VASP, 6 runs (151 atoms): 478 to 954 s each on 16 vCPUs (AMD EPYC).", "r²SCAN response to a field in VASP, 4 runs (151 atoms): 418 to 770 s each on 16 vCPUs (AMD EPYC, Intel Xeon).", "r²SCAN+rVV10 force constants in VASP, 4 runs (151 atoms): 453 to 715 s each on 16 vCPUs (AMD EPYC, Intel Xeon).", "r²SCAN+rVV10 elastic constants in VASP, 6 runs (151 atoms): 557 to 1,004 s each on 16 vCPUs (AMD EPYC).", "HSE06 levels in VASP, 4 runs (151 atoms): 67 to 82 s each on 16 vCPUs (AMD EPYC).", "r²SCAN optical spectrum in VASP, 4 runs (151 atoms): 163 to 344 s each on 16 vCPUs (AMD EPYC)."]}